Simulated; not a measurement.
{"formula": "C8H10FeO4", "space_group": "P-1", "property": "magnetic ground state among collinear orders", "method": {"name": "r²SCAN+rVV10", "program": "dft", "known_error": "On insulators without a U in our tests, it told rightly whether a magnet has a net moment or is an antiferromagnet in 124 of 135, missed measured ordered moments by 0.4 μB on average, and gave an order to 9 of 22 that really have none. Its competing phases and elements may have used one too. Put on one zero, their energies agreed within 0.13 meV per atom in nine of ten, but about one magnetic run in fifty ended in another state."}, "notes": ["The moments are spins alone, and a site's is that within a sphere whose radius is about 0.4 of its atom's shortest bond.", "A label such as O2 counts that element's sites, in the structure's order.", "Without a U, the gap in r²SCAN+rVV10 of a compound with moments on an open d shell can be several times too narrow."], "caution": "Some of these results are doubtful; see the notes after them.", "structure": {"cell": {"a": 5.142, "b": 6.534, "c": 13.069, "alpha": 99.48, "beta": 100.93, "gamma": 102.25}, "sites": [["Fe", "2i", 0.2398, 0.3941, 0.4548], ["H", "2i", 0.0436, 0.9938, 0.1456], ["H", "2i", 0.0859, 0.9759, 0.6744], ["H", "2i", 0.1294, 0.704, 0.7859], ["H", "2i", 0.1629, 0.9408, 0.9612], ["H", "2i", 0.1771, 0.3449, 0.78], ["H", "2i", 0.258, 0.339, 0.9721], ["H", "2i", 0.312, 0.8234, 0.2188], ["H", "2i", 0.4708, 0.8476, 0.8466], ["H", "2i", 0.4514, 0.7593, 0.0336], ["H", "2i", 0.4853, 0.5107, 0.1552], ["C", "2i", 0.1678, 0.0074, 0.8899], ["C", "2i", 0.2681, 0.8644, 0.81], ["C", "2i", 0.2884, 0.9605, 0.7111], ["C", "2i", 0.3452, 0.2371, 0.9201], ["C", "2i", 0.3727, 0.8069, 0.6323], ["C", "2i", 0.3756, 0.3291, 0.8218], ["C", "2i", 0.4826, 0.1843, 0.7432], ["C", "2i", 0.5036, 0.2871, 0.6487], ["O", "2i", 0.1847, 0.6561, 0.5667], ["O", "2i", 0.293, 0.2424, 0.5733], ["O", "2i", 0.2763, 0.5782, 0.3476], ["O", "2i", 0.3784, 0.1773, 0.3635]], "relaxed_in": "r²SCAN+rVV10", "starting_structure": "a measured one from the Crystallography Open Database"}, "values": {"magnetic_order": "antiferromagnetic", "kind_of_order_is_decided_in_this_method": true, "net_moment_μB_per_formula_unit": 0.0, "site_moments_μB": {"Fe": [3.44, -3.44], "O2": [0.05, -0.05], "O3": [0.05, -0.05], "O4": [0.04, -0.04]}, "list_of_orders": [{"order": "spins opposed in none of the Fe–Fe pairs at 2.68 Å, all at 3.36 Å, all at 5.63 Å and none at 11.73 Å", "energy_meV_per_magnetic_atom": -2.0}, {"order": "the ground state's order (spins opposed in none of the Fe–Fe pairs at 2.68 Å, all at 3.36 Å, all at 5.63 Å and all at 11.73 Å)", "energy_meV_per_magnetic_atom": -2.0}, {"order": "spins opposed in none of the Fe–Fe pairs at 2.68 Å, all at 3.36 Å, none at 5.63 Å and none at 11.73 Å", "energy_meV_per_magnetic_atom": -1.8}, {"order": "spins opposed in none of the Fe–Fe pairs at 2.68 Å, all at 3.36 Å, none at 5.63 Å and all at 11.73 Å", "energy_meV_per_magnetic_atom": -1.8}, {"order": "parallel spins", "energy_meV_per_magnetic_atom": 0}, {"order": "spins opposed in all of the Fe–Fe pairs at 2.68 Å, none at 3.36 Å, all at 5.63 Å and none at 11.73 Å", "energy_meV_per_magnetic_atom": 81}]}, "ground_state": {"method": "r²SCAN+rVV10", "program": "dft", "energy_above_hull_meV_per_atom": 115}, "notes_on_the_results": {"notes": ["By their coarse meshes of k-points, the list's energies can be several meV off.", "Spins are parallel out to 2.68 Å, and opposed in all of the Fe–Fe pairs at 3.38 Å. The spins form alternating (1 −2 0) layers, 3.0 Å apart.", "This is the lowest state found from 17 collinear starts. The list's distances and energies, per Fe, are from rougher runs with fewer k-points, on the structure relaxed from parallel spins. With the two compared states relaxed and with the full k-points, this state lies 2.4 meV per Fe below parallel spins. The list leaves out further states, from 0.0 up."]}}